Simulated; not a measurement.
{"formula": "C8H5N5", "space_group": "P-1", "property": "orbital make-up of the electronic states", "method": {"name": "r²SCAN+rVV10, with Löwdin's projections of the states", "program": "our DFT code", "known_error": "In our tests on 61 crystals, our DFT code and VASP agreed within 0.05 eV on a centre and 1 point on a share nine times in ten, but another choice of orbitals often changes a share by 10 to 60% of itself, and typically moves a centre by 0.1 eV, or by 0.3 for an early metal's d and 0.7 for a metal's p."}, "notes": ["Our DFT code projects the states on free atoms' orbitals, made orthogonal by Löwdin's method, and our own script averages over energy, so counts and shares are approximate.", "A shell's centre is the mean energy of the middle 80% of its filled states, over all its element's atoms, and its marks are the means around their 10% and 90% points. Its count includes its share of the bonds, so a formally empty shell has one too.", "What a shell has below the lowest energy that is counted, as in the 2s bands of N, O and F, is left out, so its count can be short.", "Energies are from the valence-band top, and states are counted down to −12 eV. A shell may have gaps between its marks, so its centre is a mean and needn't be a level. Weight in a distant band can pull a mark far out, and the centre too.", "The shares of the highest filled and the lowest empty state are means over any states that are degenerate with them. Those within 0.3 eV can differ, since a flatter band nearby can outweigh that state.", "The rest of the states lies in shells that aren't named, such as most elements' outer s, or in no orbital, as between the atoms.", "The remaining notes are on the crystal's structure and ground state.", "In a crystal of molecules, the gap in r²SCAN+rVV10 was typically 35 to 45% narrower than by G₀W₀ in our tests."], "values": {"filled_shells": {"C 2p": {"electrons_per_atom": 2.5, "centre_eV": -4.88, "lower_mark_eV": -9.5, "upper_mark_eV": -1.4}, "H 1s": {"electrons_per_atom": 0.7, "centre_eV": -5.31, "lower_mark_eV": -9.3, "upper_mark_eV": -2.4}, "N 2p": {"electrons_per_atom": 3.4, "centre_eV": -3.15, "lower_mark_eV": -7.3, "upper_mark_eV": -1.2}}, "shares_within_0.3_eV_of_the_valence_band_top_percent": {"C 2p": 65, "N 2p": 34, "the rest": 1}, "shares_within_0.3_eV_of_the_conduction_band_bottom_percent": {"C 2p": 50, "N 2p": 46, "H 1s": 1, "the rest": 3}, "shares_of_the_highest_filled_state_percent": {"C 2p": 63, "N 2p": 35, "the rest": 1}, "shares_of_the_lowest_empty_state_percent": {"C 2p": 52, "N 2p": 44, "H 1s": 1, "the rest": 3}}, "structure": {"cell": {"a": 6.444, "b": 6.449, "c": 10.089, "alpha": 79.81, "beta": 83.67, "gamma": 75.56}, "sites": [["C", "2i", 0.016, 0.1632, 0.1388], ["C", "2i", 0.0335, 0.7194, 0.7382], ["C", "2i", 0.1088, 0.7161, 0.9731], ["C", "2i", 0.207, 0.6204, 0.3767], ["C", "2i", 0.3597, 0.8298, 0.6146], ["C", "2i", 0.3727, 0.2952, 0.7832], ["C", "2i", 0.4101, 0.489, 0.7086], ["C", "2i", 0.403, 0.468, 0.3606], ["H", "2i", 0.0071, 0.4374, 0.2367], ["H", "2i", 0.0186, 0.9971, 0.8357], ["H", "2i", 0.061, 0.184, 0.3441], ["H", "2i", 0.1869, 0.1422, 0.1068], ["H", "2i", 0.2766, 0.9964, 0.5848], ["N", "2i", 0.0479, 0.7478, 0.3916], ["N", "2i", 0.2111, 0.6173, 0.0602], ["N", "2i", 0.2597, 0.6823, 0.6902], ["N", "2i", 0.3481, 0.1319, 0.8436], ["N", "2i", 0.4369, 0.2554, 0.4181]], "relaxed_in": "r²SCAN+rVV10", "starting_structure": "a measured one from the Crystallography Open Database"}, "ground_state": {"method": "r²SCAN+rVV10", "program": "our DFT code", "energy_above_hull_meV_per_atom": 326, "magnetic_order": "none"}, "notes_on_the_results": {"notes": ["The remaining notes are on the crystal's structure and ground state.", "Its volume ends 7% smaller than in the measured structure from which it began. The calculation leaves out thermal and zero-point expansion."]}, "run_times": {"this_property": ["Our DFT code, r²SCAN+rVV10 single point with density of states (36 atoms, 48 k-points, 486-point k-mesh for the density of states): 68 s on 16 vCPUs (AMD EPYC)."]}}